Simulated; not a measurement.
{"formula": "Fe2CoSn", "space_group": "F-43m", "property": "orbital make-up of the electronic states", "method": {"name": "r²SCAN, with Löwdin's projections of the states", "program": "our DFT code", "known_error": "In our tests on 61 crystals, our DFT code and VASP agreed within 0.05 eV on a centre and 1 point on a share nine times in ten, but another choice of orbitals often changes a share by 10 to 60% of itself, and typically moves a centre by 0.1 eV, or by 0.3 for an early metal's d and 0.7 for a metal's p."}, "notes": ["Our DFT code projects the states on free atoms' orbitals, made orthogonal by Löwdin's method, and our own script averages over energy, so counts and shares are approximate.", "A shell's centre is the mean energy of the middle 80% of its filled states, over all its element's atoms, and its marks are the means around their 10% and 90% points. Its count includes its share of the bonds, so a formally empty shell has one too.", "Energies are from the Fermi level, and states are counted down to −12 eV, or −17 for Sn 5s and Sn 5p. A shell may have gaps between its marks, so its centre is a mean and needn't be a level. Weight in a distant band can pull a mark far out, and the centre too.", "Densities of states are of both spins, and are converged to about 5%, except beside narrow peaks and in dips. Those at the Fermi level are averaged over about 0.1 eV, so beside a steep edge they take in its tail.", "The rest of the states lies in shells that aren't named, such as most elements' outer s, or in no orbital, as between the atoms. Most metals' empty p shells aren't projected on, so their neighbours' counts and shares take in part of that weight.", "These states are calculated without spin–orbit coupling, which would split Sn 5p.", "The remaining notes are on the crystal's structure and ground state.", "r²SCAN puts the magnetic metals Cr, Fe and Co too low in energy beside many of their compounds, so one that has been made can seem unstable, most of all where that element is among its competing phases. r²SCAN puts grey tin, the reference for Sn, about 0.1 eV per atom too far below white tin, the metal (against the real difference in Mehl et al., arXiv:2010.07168). So a metal's formation energy can be about 0.1 eV too high for each Sn atom, as our fit to measured intermetallics also finds, with a wide scatter. That changes its energy above the hull only where elemental Sn is a competing phase.", "r²SCAN can give a metal moments that are too large, or that the real one lacks, and can choose the wrong order."], "values": {"filled_shells": {"Fe 3d": {"electrons_per_atom": 6.8, "centre_eV": -2.61, "lower_mark_eV": -4.5, "upper_mark_eV": -0.8}, "Co 3d": {"electrons_per_atom": 8.0, "centre_eV": -2.17, "lower_mark_eV": -4.1, "upper_mark_eV": -0.7}, "Sn 5s": {"electrons_per_atom": 1.4, "centre_eV": -8.91, "lower_mark_eV": -10.5, "upper_mark_eV": -4.6}, "Sn 5p": {"electrons_per_atom": 3.3, "centre_eV": -4.31, "lower_mark_eV": -6.5, "upper_mark_eV": -1.5}}, "states_at_the_fermi_level_per_eV_per_atom": 0.91, "mean_states_per_eV_per_atom_in_ranges_from_the_fermi_level": {"−1.5 to 0 eV": 0.95, "−0.3 to 0 eV": 0.85, "0 to 0.3 eV": 0.69, "0 to 1.5 eV": 0.71}, "shares_at_the_fermi_level_percent": {"Fe 3d": 52, "Co 3d": 34, "Sn 5p": 7, "Sn 5s": 1, "the rest": 6}, "states_at_the_fermi_level_per_eV_per_atom_of_its_element": {"Fe 3d": 0.94, "Co 3d": 1.24, "Sn 5s": 0.032, "Sn 5p": 0.25}}, "structure": {"cell": {"a": 5.972}, "sites": [["Fe", "4a", 0, 0, 0], ["Fe", "4c", 0.25, 0.25, 0.25], ["Co", "4b", 0.5, 0.5, 0.5], ["Sn", "4d", 0.75, 0.75, 0.75]], "relaxed_in": "r²SCAN", "starting_structure": "a calculated one from the Open Quantum Materials Database"}, "ground_state": {"method": "r²SCAN", "program": "our DFT code", "energy_above_hull_meV_per_atom": 194, "magnetic_order": "ferromagnetic"}, "notes_on_the_results": {"notes": ["Within 1.5 eV of the Fermi level the density of states, per eV and atom and averaged over about 0.1 eV, is highest (2.03) at the lower end of that range. Within 1.5 eV of the Fermi level it is lowest (0.14) at +0.60 eV."]}, "run_times": {"this_property": ["Our DFT code, r²SCAN single point with density of states (4 atoms, 10×10×10 k-mesh, 19×19×19 k-mesh for the density of states, spin-polarised): 53 s on 4 vCPUs (AMD EPYC)."]}}